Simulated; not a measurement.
{"formula": "WFeP8", "space_group": "P-31c", "property": "band gap", "method": {"name": "HSE06, without phonons or spin–orbit coupling, but for the values that name the coupling", "program": "dft", "known_error": "In our tests HSE06 closed several narrow gaps, of up to 0.3 eV, and an optical one of 0.75 eV. A zero can also be false where the real crystal has a lower symmetry."}, "notes": ["The remaining notes are on the crystal's structure and ground state.", "r²SCAN puts the magnetic metals Cr, Fe and Co too low in energy beside many of their compounds, so one that has been made can seem unstable, most of all where that element is among its competing phases."], "caution": "The crystal's structure or ground state is in some doubt; see the notes after the results.", "values": {"band_gap_eV": 0.0, "band_gap_with_spin_orbit_eV": 0.0}, "structure": {"cell": {"a": 6.168, "c": 8.731}, "sites": [["W", "2c", "1/3", "2/3", 0.25], ["Fe", "2b", 0, 0, 0], ["P", "4f", "1/3", "2/3", 0.5347], ["P", "12i", 0.0432, 0.3135, 0.6484]], "relaxed_in": "r²SCAN", "starting_structure": "a guess, made by putting other elements into another crystal's structure, and relaxing or resizing it with learned potentials"}, "ground_state": {"method": "r²SCAN", "program": "dft", "energy_above_hull_meV_per_atom": 66, "band_gap_eV": 0.0, "band_gap_with_spin_orbit_eV": 0.0, "magnetic_order": "none"}, "notes_on_the_results": {"notes": ["The valence and conduction bands overlap, by at least 0.09 eV.", "When HSE06 is made self-consistent with spin–orbit coupling, any gap is still under 0.05 eV.", "The remaining notes are on the crystal's structure and ground state.", "The ground state's bands, in r²SCAN, touch or overlap only slightly, and that functional can close a real gap."]}, "run_times": {"this_property": ["HSE06 single point with band energies (20 atoms, 48 k-points, bands at 9 k-points): 44 s on 16 vCPUs (AMD EPYC).", "HSE06+SOC single point with band energies (20 atoms, 48 k-points, bands at 1 k-point): 2.0 min on 32 vCPUs (AMD EPYC).", "Together these used 75 vCPU-minutes."]}}